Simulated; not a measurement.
{"formula": "Nb4Ni4Si7", "space_group": "I4/mmm", "property": "a calculation that gave no result", "of": {"calculation": "the Raman spectrum"}, "method": {"name": "the Raman spectrum, for the crystal as relaxed in r²SCAN", "program": "dft"}, "structure": {"cell": {"a": 12.552, "c": 4.98}, "sites": [["Nb", "8h", 0.3649, 0.3649, 0], ["Nb", "8i", 0.1918, 0, 0], ["Ni", "16k", 0.148, 0.648, 0.25], ["Si", "4e", 0, 0, 0.2505], ["Si", "8h", 0.2084, 0.2084, 0], ["Si", "8i", 0.4068, 0, 0], ["Si", "8j", 0.2075, 0.5, 0]], "relaxed_in": "r²SCAN", "starting_structure": "a calculated one from the Materials Project"}, "ground_state": {"method": "r²SCAN", "program": "dft", "energy_above_hull_meV_per_atom": 0, "magnetic_order": "none"}, "notes_on_the_results": {"notes": ["It was stopped before it finished."]}, "run_times": {"this_calculation": ["r²SCAN DFPT Γ-point phonons with their ground state, unfinished (30 atoms, 320 k-points): 7.5 h on 16 vCPUs (Intel Xeon)."]}}